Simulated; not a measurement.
{"formula": "MnCoPd6", "space_group": "P4/mmm", "property": "magnetic moments under pressure", "method": {"name": "r²SCAN, from cells of slightly less and more volume with the shape and atoms relaxed, at 0 K", "program": "dft", "known_error": "In our tests of r²SCAN on three strongly magnetic metals, the net moment's fall with pressure was within 12% of the measured one in two of them, but three times too small in YFe₂, and in 29 crystals whose d ln m/d ln V was 1 or more, another meta-GGA found no magnetic order in half, and typically differed by a factor of two in the rest."}, "notes": ["The remaining notes are on the crystal's structure and ground state.", "r²SCAN puts the magnetic metals Cr, Fe and Co too low in energy beside many of their compounds, so one that has been made can seem unstable, most of all where that element is among its competing phases.", "r²SCAN can give a metal moments that are too large, or that the real one lacks, and can choose the wrong order."], "structure": {"cell": {"a": 3.858, "c": 7.802}, "sites": [["Mn", "1a", 0, 0, 0], ["Co", "1b", 0, 0, 0.5], ["Pd", "1c", 0.5, 0.5, 0], ["Pd", "1d", 0.5, 0.5, 0.5], ["Pd", "4i", 0, 0.5, 0.2539]], "relaxed_in": "r²SCAN", "starting_structure": "a calculated one from the Alexandria database"}, "values": {"log_moment_slope_with_log_volume": 0.14, "hydrostatic_bulk_modulus_GPa": 171}, "ground_state": {"method": "r²SCAN", "program": "dft", "energy_above_hull_meV_per_atom": 22, "magnetic_order": "ferromagnetic"}, "notes_on_the_results": {"notes": ["With 2% less and more volume (steps of 0.02 in ln V), and the shape and atoms relaxed, in the same magnetic order, the pressure changes by +3.60 and −3.22 GPa, which is a bulk modulus of 171 GPa. Each 1% of volume changes a by 0.33% and c by 0.33%.", "The integral of the spin density's size, which is 1.11 μB per atom, changes by −0.31% when squeezed and by +0.27% when stretched, so d ln m/d ln V is 0.14. The net moment changes by −0.023 and +0.024 μB per formula unit."]}, "run_times": {"this_property": ["r²SCAN relaxation in a fixed cell, 5 runs (8 atoms, 810 k-points, spin-polarised): from 13 s (1 step) to 24 s (3 steps) on 16 vCPUs (AMD EPYC), summing to 1.7 min."]}}